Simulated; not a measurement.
{"formula": "CsInBr4", "space_group": "Pnma", "property": "relaxed structure and formation energy", "method": {"name": "r²SCAN+rVV10", "program": "dft"}, "notes": ["A learned potential took the relaxation's first steps, and DFT finished it. No distortion of lower symmetry was looked for, except any that an order of spins or orbitals brings, so the crystal may be unstable against one.", "The hull is built from a list of measured and predicted phases of these elements, in the same method. Most of those were relaxed by a learned potential and then loosely by DFT, which in a few left the potential's cell as it was.", "A label such as Br1 counts that element's sites, in the structure's order.", "The formation energy is relative to bcc Cs, fcc In and solid Br₂.", "The gap of a halide in r²SCAN+rVV10 is typically 25 to 35% too narrow, by our tests."], "caution": "Some of these results are doubtful; see the notes after them.", "values": {"formation_energy_eV_per_atom": -1.378, "energy_above_hull_meV_per_atom": 41, "cohesive_energy_eV_per_atom": 2.94, "band_gap_eV": 3.47, "gap_is_direct": false, "least_direct_gap_eV": 3.48, "density_g_per_cm3": 3.99, "volume_Å3_per_atom": 39.35, "magnetic_order": "none", "dimensions_of_bonding": 3, "is_polar": false, "nearest_neighbours_Å": {"In–Br": 2.51, "Cs–Br": 3.64}, "neighbours": {"Cs": "10 Br at 3.64 to 4.38 Å [3 more Br at 4.74 to 4.82 Å]", "In": "4 Br at 2.51 Å [InBr₄ tetrahedron, angles 105 to 113°]", "Br1": "1 In at 2.51 Å and 3 Cs (1 at 3.86 and 2 at 4.13 Å)", "Br2": "1 In at 2.51 Å and 1 Cs at 3.64 Å", "Br3": "1 In at 2.51 Å and 3 Cs (1 at 3.64, 1 at 3.74 and 1 at 4.38 Å)"}, "lowest_mixture_of_other_formulas": [{"formula": "Cs3In2Br9", "space_group": "P6_3/mmc", "share_of_atoms": 0.778, "formation_energy_eV_per_atom": -1.537, "structure_is_from": "Alexandria"}, {"formula": "InBr3", "space_group": "C2/m", "share_of_atoms": 0.222, "formation_energy_eV_per_atom": -1.007, "structure_is_from": "the Materials Project"}], "energy_above_that_mixture_meV_per_atom": 41}, "structure": {"cell": {"a": 12.083, "b": 7.692, "c": 10.161}, "sites": [["Cs", "4c", 0.1831, 0.25, 0.2004], ["In", "4c", 0.0736, 0.25, 0.6878], ["Br", "4c", 0.2565, 0.25, 0.5698], ["Br", "4c", 0.4099, 0.25, 0.9645], ["Br", "8d", 0.0744, 0.5091, 0.8384]], "relaxed_in": "r²SCAN+rVV10", "before_relaxation": {"source": "a guess, made by putting other elements into another crystal's structure, and relaxing or resizing it with learned potentials", "space_group": "Pnma", "cell": {"a": 12.516, "b": 7.757, "c": 10.325}, "sites": [["Cs", "4c", 0.1793, 0.25, 0.1651], ["In", "4c", 0.068, 0.25, 0.6954], ["Br", "4c", 0.2226, 0.25, 0.5402], ["Br", "4c", 0.3862, 0.25, 0.9089], ["Br", "8d", 0.0855, 0.5116, 0.8396]]}}, "notes_on_the_results": {"notes": ["The crystal's relaxation moved far from the starting structure.", "Another structure of this formula, one built by analogy with a form of CsTlBr₄, in space group P2_12_12_1, lies 18 meV per atom below the crystal. That structure has a formation energy of −1.396 eV per atom and 36.6 Å³ per atom, and is listed with 24 atoms in its primitive cell. On its own mesh of k-points, that structure's gap is 3.4 eV in r²SCAN+rVV10.", "No moments survive from a start with parallel spins.", "The band gap is indirect, from the zone-boundary point k = (0.5, 0, 0.5) to Γ. The least direct gap lies at Γ. Here k is in the reciprocal axes of the conventional cell."], "on_the_method": {"known_error": "On compounds with a large volume per atom in our tests, it missed measured formation enthalpies by 0.06 eV per atom and volumes by 1.7% on average. Its competing phases and elements may have used any of our builds. Put on one zero, their energies agreed within 0.13 meV per atom in nine of ten, but about one magnetic run in fifty ended in another state."}}, "run_times": {"relaxation_and_ground_state": ["The learned potential PET-MAD, first guess at the structure, which DFT may not use (24 atoms): 12 s on 4 vCPUs (Intel Xeon).", "r²SCAN+rVV10 single point (24 atoms, 12 k-points, spin-polarised): 12 s on 16 vCPUs (Intel Xeon).", "r²SCAN+rVV10 relaxation, 2 runs (24 atoms): 18 s (54 k-points, 2 steps) and 48 s (12 k-points, 9 steps) on 16 vCPUs (Intel Xeon).", "r²SCAN+rVV10 single point with band energies, 2 runs (24 atoms, 12 k-points): 12 s (bands at 17 k-points) and 17 s (bands at 46 k-points) on 16 vCPUs (Intel Xeon).", "Together these used 29 vCPU-minutes."]}}